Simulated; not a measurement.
{"formula": "Sc5RhCu4", "space_group": "P4/mmm", "property": "orbital make-up of the electronic states", "method": {"name": "r²SCAN, with Löwdin's projections of the states", "program": "our DFT code", "known_error": "In our tests on 61 crystals, our DFT code and VASP agreed within 0.05 eV on a centre and 1 point on a share nine times in ten, but another choice of orbitals often changes a share by 10 to 60% of itself, and typically moves a centre by 0.1 eV, or by 0.3 for an early metal's d and 0.7 for a metal's p."}, "notes": ["Our DFT code projects the states on free atoms' orbitals, made orthogonal by Löwdin's method, and our own script averages over energy, so counts and shares are approximate.", "A shell's centre is the mean energy of the middle 80% of its filled states, over all its element's atoms, and its marks are the means around their 10% and 90% points. Its count includes its share of the bonds, so a formally empty shell has one too.", "Energies are from the Fermi level, and states are counted down to −12 eV, or −17 for Sc 3d. A shell may have gaps between its marks, so its centre is a mean and needn't be a level. Weight in a distant band can pull a mark far out, and the centre too.", "Densities of states are of both spins, and are converged to about 5%, except beside narrow peaks and in dips. Those at the Fermi level are averaged over about 0.1 eV, so beside a steep edge they take in its tail.", "The rest of the states lies in shells that aren't named, such as most elements' outer s, or in no orbital, as between the atoms. Most metals' empty p shells aren't projected on, so their neighbours' counts and shares take in part of that weight.", "The d shell of Sc is wide enough to take in part of the neighbours' states, so its weight in the filled states and at the Fermi level can be too high."], "values": {"filled_shells": {"Sc 3d": {"electrons_per_atom": 1.9, "centre_eV": -2.06, "lower_mark_eV": -4.1, "upper_mark_eV": -0.3}, "Rh 4d": {"electrons_per_atom": 8.4, "centre_eV": -2.92, "lower_mark_eV": -4.0, "upper_mark_eV": -1.9}, "Cu 3d": {"electrons_per_atom": 9.7, "centre_eV": -3.37, "lower_mark_eV": -3.9, "upper_mark_eV": -2.8}}, "states_at_the_fermi_level_per_eV_per_atom": 0.61, "mean_states_per_eV_per_atom_in_ranges_from_the_fermi_level": {"−1.5 to 0 eV": 0.53, "−0.3 to 0 eV": 0.63, "0 to 0.3 eV": 0.63, "0 to 1.5 eV": 0.85}, "shares_at_the_fermi_level_percent": {"Sc 3d": 56, "Cu 3d": 7, "Rh 4d": 6, "the rest": 31}, "states_at_the_fermi_level_per_eV_per_atom_of_its_element": {"Sc 3d": 0.68, "Rh 4d": 0.37, "Cu 3d": 0.1}}, "structure": {"cell": {"a": 3.22, "c": 16.279}, "sites": [["Sc", "1a", 0, 0, 0], ["Sc", "2g", 0, 0, 0.2004], ["Sc", "2g", 0, 0, 0.4012], ["Rh", "1d", 0.5, 0.5, 0.5], ["Cu", "2h", 0.5, 0.5, 0.0987], ["Cu", "2h", 0.5, 0.5, 0.3008]], "relaxed_in": "r²SCAN", "starting_structure": "a calculated one from the Alexandria database"}, "ground_state": {"method": "r²SCAN", "program": "our DFT code", "energy_above_hull_meV_per_atom": 5, "magnetic_order": "none"}, "notes_on_the_results": {"notes": ["Within 1.5 eV of the Fermi level the density of states, per eV and atom and averaged over about 0.1 eV, is highest (1.54) at +0.65 eV. It stays above half of that from +0.38 to +0.88 eV. Within 1.5 eV of the Fermi level it is lowest (0.33) at −1.45 eV."]}, "run_times": {"this_property": ["Our DFT code, r²SCAN single point with density of states (10 atoms, 363 k-points, 1,600-point k-mesh for the density of states): 19 s on 16 vCPUs (AMD EPYC)."]}}